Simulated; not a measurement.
{"formula": "Ca2GeS4", "space_group": "Pnma", "property": "Seebeck coefficient against doping and temperature", "of": {"carriers": "electrons"}, "method": {"name": "Boltzmann equation at a constant relaxation time, on HSE06's bands with spin–orbit coupling, as our own script fitted them to its levels and r²SCAN's", "program": "The DFT code and BoltzTraP2 26.3.1", "known_error": "In our only tests with gaps over 1 eV in r²SCAN, on three oxides and TiCoSb, whose gaps reach 2.2 eV, it fell short of all 14 measured coefficients, typically by a third. Our checks add no k-points between the lines that a note describes, so a value can occasionally be off by several times what they show, above all where many bands cross near an edge, as in a supercell."}, "notes": ["Each mass is that of one parabolic band with as many electrons and the same conductivity or Seebeck coefficient.", "The values without an axis are for grains of all orientations side by side.", "While one sign of carrier conducts, the coefficient depends on how the relaxation time changes with energy, and not on its length. The second set of values has scattering in proportion to the density of states, which in doped crystals missed measurements by more, nearly always falling short, and sometimes had the wrong sign.", "The highest power factor is sought among the dopings of 10¹⁷ to 10²¹ per cm³ that give the coefficient the carriers' own sign, and leave the Fermi level within 0.5 eV of the gap.", "Doping only moves the Fermi level in the static crystal's bands, which is crude at 10²¹ per cm³. Phonon drag and polarons are left out, and whether the crystal can be so doped or so heated isn't calculated.", "The remaining notes are on the crystal's structure and ground state.", "The gap in r²SCAN+rVV10 is typically 20 to 30% too narrow, by our tests."], "caution": "The crystal's structure or ground state is in some doubt; see the notes after the results.", "values": {"net_doping_per_cm3": [1e+18, 1e+19, 1e+20, 1e+21], "seebeck_coefficient_microvolt_per_K": {"300 K": [-570, -372, -182, -44], "600 K": [-650, -452, -257, -83], "900 K": [-694, -496, -299, -115]}, "seebeck_coefficient_with_scattering_by_density_of_states_microvolt_per_K": {"300 K": [-532, -335, -148, -33], "600 K": [-612, -414, -220, -59], "900 K": [-658, -460, -264, -86]}, "seebeck_coefficient_by_axis_microvolt_per_K": {"a": {"300 K": [-592, -395, -215, -61], "600 K": [-692, -494, -298, -98], "900 K": [-727, -529, -330, -130]}, "b": {"300 K": [-579, -382, -191, -50], "600 K": [-662, -463, -268, -91], "900 K": [-704, -505, -308, -119]}, "c": {"300 K": [-556, -358, -164, -20], "600 K": [-622, -424, -227, -56], "900 K": [-666, -467, -270, -96]}}, "conductivity_over_relaxation_time_1e18_per_ohm_m_s": {"300 K": [0.027, 0.27, 2.6, 19], "600 K": [0.023, 0.23, 2.2, 18], "900 K": [0.02, 0.2, 1.9, 16]}, "conductivity_over_relaxation_time_by_axis_1e18_per_ohm_m_s": {"a": {"300 K": [0.005, 0.05, 0.49, 7.2], "600 K": [0.0056, 0.056, 0.57, 6.4], "900 K": [0.0058, 0.058, 0.59, 5.9]}, "b": {"300 K": [0.042, 0.42, 4.1, 36], "600 K": [0.039, 0.39, 3.8, 34], "900 K": [0.035, 0.35, 3.5, 31]}, "c": {"300 K": [0.034, 0.34, 3.1, 14], "600 K": [0.024, 0.24, 2.2, 13], "900 K": [0.018, 0.18, 1.7, 12]}}, "fermi_level_above_the_conduction_band_bottom_eV": {"300 K": [-0.11, -0.05, 0.02, 0.17], "600 K": [-0.28, -0.16, -0.03, 0.16], "900 K": [-0.46, -0.28, -0.1, 0.14]}, "conductivity_mass_in_electron_masses": {"300 K": [1.0, 1.0, 1.1, 1.5], "600 K": [1.2, 1.2, 1.3, 1.6], "900 K": [1.4, 1.4, 1.5, 1.7]}, "seebeck_mass_in_electron_masses": {"300 K": [1.8, 1.8, 1.8, 1.5], "600 K": [1.7, 1.7, 1.7, 1.5], "900 K": [1.6, 1.6, 1.6, 1.4]}, "highest_power_factor_over_relaxation_time_1e10_W_per_m_K2_s": {"300 K": 8.7, "600 K": 18, "900 K": 25}, "doping_at_that_power_factor_per_cm3": {"300 K": 1e+20, "600 K": 3e+20, "900 K": 5e+20}, "seebeck_coefficient_at_that_power_factor_microvolt_per_K": {"300 K": -159, "600 K": -167, "900 K": -173}, "gap_of_these_bands_eV": 3.68}, "structure": {"cell": {"a": 13.603, "b": 8.171, "c": 6.305}, "sites": [["Ca", "4a", 0, 0, 0], ["Ca", "4c", 0.2268, 0.25, 0.4825], ["Ge", "4c", 0.4069, 0.25, 0.9074], ["S", "4c", 0.0582, 0.25, 0.7296], ["S", "4c", 0.4076, 0.25, 0.2554], ["S", "8d", 0.169, 0.5368, 0.2601]], "relaxed_in": "r²SCAN+rVV10", "starting_structure": "a calculated one from the Materials Project"}, "ground_state": {"method": "r²SCAN+rVV10", "program": "dft", "energy_above_hull_meV_per_atom": 0, "magnetic_order": "none"}, "notes_on_the_results": {"notes": ["The bands are r²SCAN's, corrected by a fit to HSE06's own levels at 35 k-points. Near the edges the fit misses a point that is left out of it by about 2 meV, on average.", "The bands have a gap of 3.68 eV, against a gap of 2.98 eV in r²SCAN with spin–orbit coupling.", "The sums count the calculated bands' states within 1.2 eV of the band edges, with BoltzTraP2's limit on the Fermi function's argument (fd._FD_XMAX) set to 60. For the second set, our script finds the mean squared velocity at each energy in bins of 0.005 meV, on up to eight randomly shifted k-meshes.", "BoltzTraP2 interpolated the bands from 440 k-points that symmetry leaves distinct, and misses further points near the edges by about 1 meV. The crystal's lattice planes lie up to 13.6 Å apart, so each k-point near a band edge was put on a line of 16 across the zone, at right angles to those planes. As a check, the sums were repeated with lines of half as many, and with a Fourier series that is smoother from one line to the next, each time with other random shifts. That changes the given tables of Seebeck coefficients and conductivities by 4% or less, with a coefficient's size taken as at least 86 μV/K and at most 500.", "The remaining notes are on the crystal's structure and ground state.", "Learned potentials relaxed some other structures of this formula and put them higher, and DFT didn't calculate them, so one may still be lower."]}, "run_times": {"this_property": ["r²SCAN single point (28 atoms, 18 k-points): 13 s on 4 vCPUs (AMD EPYC).", "r²SCAN single point (28 atoms, 60 k-points): 9 s on 16 vCPUs (AMD EPYC).", "r²SCAN single point with band energies, 3 runs (28 atoms, 18 k-points): from 13 s (bands at 24 k-points) to 29 s (bands at 81 k-points) on 16 vCPUs (AMD EPYC), summing to 68 s.", "r²SCAN+SOC single point with band energies, 7 runs (28 atoms, 18 k-points): from 22 s (bands at 5 k-points) to 82 s (bands at 37 k-points) on 16 vCPUs (AMD EPYC), summing to 6.1 min.", "Gaussian-process model of a hybrid's correction to the bands, 3 runs: 1 to 2 s each on 4 vCPUs (AMD EPYC), summing to 5 s.", "HSE06+SOC single point with band energies, 5 runs (28 atoms, 8 k-points, bands at 6 k-points, light settings): 1.8 to 2.4 min each on 32 vCPUs (AMD EPYC), summing to 11 min.", "r²SCAN+SOC single point with band energies, 5 runs (28 atoms, 18 k-points): from 86 s to 5.3 min (both of those: bands at 65 k-points) on 16 vCPUs (Intel Xeon), summing to 16 min.", "BoltzTraP2, band interpolation and Boltzmann transport, 3 runs (28 atoms, 26 bands): from 19 s (440 irreducible k-points) to 21 s (245 irreducible k-points) on 4 vCPUs (AMD EPYC), summing to 61 s.", "Together these used 12 vCPU-hours."]}}